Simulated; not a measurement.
{"series": "The Hg–Mg system: Hall coefficients", "what_changes": "the structure, and the share of Mg where the formulas differ", "about": "These values are gathered from the members' own records, and the series may have further members that aren't given here. A pair of members is compared in the methods that have both. The methods disagree on it if two put it in opposite orders, each by more than any stated margin, and it's otherwise too close to tell if one is within that margin. Signs are counted likewise. A percentage is null where the mean size is within the margin. Agreement between methods doesn't show that they're right.", "quantities": [{"quantity": "the mean weak-field Hall coefficient at 295 K, for equal mean free paths, in 1e-10 m³/C", "methods_and_checks": ["Plane-wave PAW DFT, on perfect crystals at zero pressure, some of which may really be disordered, or stable only at another pressure or temperature. The main method is r²SCAN. Every method takes the main one's 0 K lattice. The transport is semiclassical, and the scattering isn't calculated: all states are assumed to have equal paths. The mean is a third of the Hall tensor's trace, and is negative for electrons. Our Hall coefficients missed their lab check, which was fixed beforehand for equal paths. In 15 nonmagnetic compounds at room temperature, two of them silicides and none an aluminide, the main method's differed from the measured ones by a median 59%, with one sign wrong, and 5 of 14 elements' signs were wrong too. For equal times the compounds' differed by 57%, with no sign wrong. With the phonons' own scattering they differed by 39%, with no sign wrong, in the 14 that gave a value. Most of the measurements are of films or were read off figures, and three doubtful ones were left out. Other studies of three of our worst misses, which we looked for only afterwards, differ from those used by up to tenfold and lie nearer to ours, so these figures may overstate our errors up to twofold."], "members": [{"member": "MgHg2 (I4/mmm)", "note": "For a field along at least one axis, the Hall coefficient's sign depends on the scattering. In r²SCAN its bands' parts of the mean Hall coefficient for equal paths nearly cancel, so unequal scattering could change even its sign.", "r²SCAN": -0.097, "PBEsol": -0.207, "LAK": 0.001, "HSE06": -0.414, "r²SCAN with spin–orbit coupling": -0.23}, {"member": "MgHg (Pm-3m)", "note": "The mean Hall coefficient's sign depends on the scattering: r²SCAN's for equal paths is the opposite of that for the phonons' own scattering in r²SCAN and PBEsol, and so may be wrong. In r²SCAN its bands' parts of the mean Hall coefficient for equal paths nearly cancel, so unequal scattering could change even its sign.", "r²SCAN": -0.219, "PBEsol": -0.27, "LAK": -0.249, "HSE06": -0.217, "r²SCAN with spin–orbit coupling": 0.136}, {"member": "Mg5Hg3 (P6_3/mcm)", "note": "In HSE06 the program warned of a possible lower state, with a gap or unpaired spins, though true metals can get that warning too. None was searched for.", "r²SCAN": 4.46, "PBEsol": 3.7, "LAK": 4.38, "HSE06": 4.21, "r²SCAN with spin–orbit coupling": 6.51}, {"member": "Mg2Hg (Pnma)", "note": "The mean Hall coefficient's sign depends on the scattering: r²SCAN's for equal paths is the opposite of that for equal times, and so may be wrong. In r²SCAN its bands' parts of the mean Hall coefficient for equal paths nearly cancel, so unequal scattering could change even its sign.", "r²SCAN": -0.419, "PBEsol": -0.417, "LAK": -0.344, "HSE06": -0.491, "r²SCAN with spin–orbit coupling": -0.63}, {"member": "Mg3Hg (P6_3/mmc)", "note": "For a field along at least one axis, the Hall coefficient's sign depends on the scattering.", "r²SCAN": -5.35, "PBEsol": -3.45, "LAK": -4.69, "HSE06": -5.26, "r²SCAN with spin–orbit coupling": -6.57}, {"member": "Mg3Hg (R32)", "note": "In HSE06 the program warned of a possible lower state, with a gap or unpaired spins, though true metals can get that warning too. None was searched for. The mean Hall coefficient's sign depends on the scattering: r²SCAN's for equal paths is the opposite of that for equal times, and so may be wrong. In r²SCAN its bands' parts of the mean Hall coefficient for equal paths nearly cancel, so unequal scattering could change even its sign. In PBEsol the Hall tensor's terms change sharply with energy, which our row of energies may not resolve, so at 295 K it may be 10% off or more.", "r²SCAN": -0.919, "PBEsol": 0.09, "LAK": -0.509, "HSE06": -1.06, "r²SCAN with spin–orbit coupling": -0.915}], "agreement": {"margin": 0.05, "all methods": {"on_each_member's_sign": {"agree": 3, "disagree": 2, "too_close_to_tell": 1}, "on_each_pair's_order": {"agree": 11, "disagree": 4}}, "PBEsol against r²SCAN": {"on_each_member's_sign": {"agree": 5, "disagree": 1}, "on_each_pair's_order": {"agree": 12, "disagree": 3}, "mean_difference": 0.332, "mean_absolute_difference_as_percent_of_the_mean_size": 33.4, "mean_absolute_difference_in_changes_between_members_as_percent_of_their_mean_size": 32.3}, "LAK against r²SCAN": {"on_each_member's_sign": {"agree": 5, "disagree": 0, "too_close_to_tell": 1}, "on_each_pair's_order": {"agree": 15, "disagree": 0}, "mean_difference": 0.189, "mean_absolute_difference_as_percent_of_the_mean_size": 11.8, "mean_absolute_difference_in_changes_between_members_as_percent_of_their_mean_size": 9.8}, "HSE06 against r²SCAN": {"on_each_member's_sign": {"agree": 6, "disagree": 0}, "on_each_pair's_order": {"agree": 14, "disagree": 1}, "mean_difference": -0.115, "mean_absolute_difference_as_percent_of_the_mean_size": 7.6, "mean_absolute_difference_in_changes_between_members_as_percent_of_their_mean_size": 5.5}, "r²SCAN with spin–orbit coupling against r²SCAN": {"on_each_member's_sign": {"agree": 5, "disagree": 1}, "on_each_pair's_order": {"agree": 14, "disagree": 1}, "mean_difference": 0.141, "mean_absolute_difference_as_percent_of_the_mean_size": 34.7, "mean_absolute_difference_in_changes_between_members_as_percent_of_their_mean_size": 35.2}}}, {"quantity": "the mean weak-field Hall coefficient at 295 K, for equal relaxation times, in 1e-10 m³/C", "methods_and_checks": ["Plane-wave PAW DFT, on perfect crystals at zero pressure, some of which may really be disordered, or stable only at another pressure or temperature. The main method is r²SCAN. Every method takes the main one's 0 K lattice. The transport is semiclassical, and the scattering isn't calculated: all states are assumed to have equal times. The mean is a third of the Hall tensor's trace, and is negative for electrons. Our Hall coefficients missed their lab check, which was fixed beforehand for equal paths. In 15 nonmagnetic compounds at room temperature, two of them silicides and none an aluminide, the main method's differed from the measured ones by a median 59%, with one sign wrong, and 5 of 14 elements' signs were wrong too. For equal times the compounds' differed by 57%, with no sign wrong. With the phonons' own scattering they differed by 39%, with no sign wrong, in the 14 that gave a value. Most of the measurements are of films or were read off figures, and three doubtful ones were left out. Other studies of three of our worst misses, which we looked for only afterwards, differ from those used by up to tenfold and lie nearer to ours, so these figures may overstate our errors up to twofold."], "members": [{"member": "MgHg2 (I4/mmm)", "note": "For a field along at least one axis, the Hall coefficient's sign depends on the scattering. In r²SCAN its bands' parts of the mean Hall coefficient for equal paths nearly cancel, so unequal scattering could change even its sign.", "r²SCAN": -1.68, "PBEsol": -1.66, "LAK": -1.75, "HSE06": -1.38, "r²SCAN with spin–orbit coupling": -2.09}, {"member": "MgHg (Pm-3m)", "note": "The mean Hall coefficient's sign depends on the scattering: r²SCAN's for equal paths is the opposite of that for the phonons' own scattering in r²SCAN and PBEsol, and so may be wrong. In r²SCAN its bands' parts of the mean Hall coefficient for equal paths nearly cancel, so unequal scattering could change even its sign.", "r²SCAN": 0.018, "PBEsol": -0.046, "LAK": -0.014, "HSE06": 0.027, "r²SCAN with spin–orbit coupling": 0.068}, {"member": "Mg5Hg3 (P6_3/mcm)", "note": "In HSE06 the program warned of a possible lower state, with a gap or unpaired spins, though true metals can get that warning too. None was searched for.", "r²SCAN": 4.53, "PBEsol": 4.5, "LAK": 4.54, "HSE06": 4.54, "r²SCAN with spin–orbit coupling": 6.08}, {"member": "Mg2Hg (Pnma)", "note": "The mean Hall coefficient's sign depends on the scattering: r²SCAN's for equal paths is the opposite of that for equal times, and so may be wrong. In r²SCAN its bands' parts of the mean Hall coefficient for equal paths nearly cancel, so unequal scattering could change even its sign.", "r²SCAN": 1.44, "PBEsol": 1.12, "LAK": 1.53, "HSE06": 1.29, "r²SCAN with spin–orbit coupling": 0.824}, {"member": "Mg3Hg (P6_3/mmc)", "note": "For a field along at least one axis, the Hall coefficient's sign depends on the scattering.", "r²SCAN": -2.9, "PBEsol": -1.57, "LAK": -2.41, "HSE06": -2.55, "r²SCAN with spin–orbit coupling": -4.63}, {"member": "Mg3Hg (R32)", "note": "In HSE06 the program warned of a possible lower state, with a gap or unpaired spins, though true metals can get that warning too. None was searched for. The mean Hall coefficient's sign depends on the scattering: r²SCAN's for equal paths is the opposite of that for equal times, and so may be wrong. In r²SCAN its bands' parts of the mean Hall coefficient for equal paths nearly cancel, so unequal scattering could change even its sign. In PBEsol the Hall tensor's terms change sharply with energy, which our row of energies may not resolve, so at 295 K it may be 10% off or more.", "r²SCAN": 0.503, "PBEsol": 0.776, "LAK": 0.512, "HSE06": 0.384, "r²SCAN with spin–orbit coupling": 0.374}], "agreement": {"margin": 0.05, "all methods": {"on_each_member's_sign": {"agree": 5, "disagree": 0, "too_close_to_tell": 1}, "on_each_pair's_order": {"agree": 14, "disagree": 1}}, "PBEsol against r²SCAN": {"on_each_member's_sign": {"agree": 5, "disagree": 0, "too_close_to_tell": 1}, "on_each_pair's_order": {"agree": 14, "disagree": 1}, "mean_difference": 0.201, "mean_absolute_difference_as_percent_of_the_mean_size": 18.4, "mean_absolute_difference_in_changes_between_members_as_percent_of_their_mean_size": 19.8}, "LAK against r²SCAN": {"on_each_member's_sign": {"agree": 5, "disagree": 0, "too_close_to_tell": 1}, "on_each_pair's_order": {"agree": 15, "disagree": 0}, "mean_difference": 0.0828, "mean_absolute_difference_as_percent_of_the_mean_size": 6.3, "mean_absolute_difference_in_changes_between_members_as_percent_of_their_mean_size": 6.7}, "HSE06 against r²SCAN": {"on_each_member's_sign": {"agree": 5, "disagree": 0, "too_close_to_tell": 1}, "on_each_pair's_order": {"agree": 15, "disagree": 0}, "mean_difference": 0.0667, "mean_absolute_difference_as_percent_of_the_mean_size": 8.5, "mean_absolute_difference_in_changes_between_members_as_percent_of_their_mean_size": 8.0}, "r²SCAN with spin–orbit coupling against r²SCAN": {"on_each_member's_sign": {"agree": 5, "disagree": 0, "too_close_to_tell": 1}, "on_each_pair's_order": {"agree": 15, "disagree": 0}, "mean_difference": -0.214, "mean_absolute_difference_as_percent_of_the_mean_size": 40.5, "mean_absolute_difference_in_changes_between_members_as_percent_of_their_mean_size": 39.7}}}, {"quantity": "the mean weak-field Hall coefficient at 295 K, for the phonons' own scattering, in 1e-10 m³/C", "methods_and_checks": ["Plane-wave PAW DFT, on perfect crystals at zero pressure, some of which may really be disordered, or stable only at another pressure or temperature. The main method is r²SCAN. The linearised Boltzmann equation was solved at 295 K, at each functional's own 0 K lattice and without spin–orbit coupling, with harmonic phonons and their couplings from density-functional perturbation theory. It leaves out thermal expansion, anharmonicity, defects and all other scattering. The mean is a third of the Hall tensor's trace, and is negative for electrons. Our Hall coefficients missed their lab check, which was fixed beforehand for equal paths. In 15 nonmagnetic compounds at room temperature, two of them silicides and none an aluminide, the main method's differed from the measured ones by a median 59%, with one sign wrong, and 5 of 14 elements' signs were wrong too. For equal times the compounds' differed by 57%, with no sign wrong. With the phonons' own scattering they differed by 39%, with no sign wrong, in the 14 that gave a value. Most of the measurements are of films or were read off figures, and three doubtful ones were left out. Other studies of three of our worst misses, which we looked for only afterwards, differ from those used by up to tenfold and lie nearer to ours, so these figures may overstate our errors up to twofold."], "members": [{"member": "MgHg2 (I4/mmm)", "note": "In RPBE the resistivity hadn't converged with the scattering's mesh.", "r²SCAN": -1.53, "PBEsol": -1.41, "RPBE": -1.52}, {"member": "MgHg (Pm-3m)", "note": "In PBEsol and RPBE the program puts the Hall tensor's numerical error at over 5%. In RPBE the resistivity hadn't converged with the scattering's mesh. With the phonons' scattering, the methods disagree on the mean Hall coefficient's sign. In r²SCAN, PBEsol and RPBE the program warned that its phonons hadn't converged with their meshes.", "r²SCAN": 0.13, "PBEsol": 0.056, "RPBE": -0.095}], "agreement": {"margin": 0.05, "all methods": {"on_each_member's_sign": {"agree": 1, "disagree": 1}, "on_each_pair's_order": {"agree": 1, "disagree": 0}}, "PBEsol against r²SCAN": {"on_each_member's_sign": {"agree": 2, "disagree": 0}, "on_each_pair's_order": {"agree": 1, "disagree": 0}, "mean_difference": 0.023, "mean_absolute_difference_as_percent_of_the_mean_size": 11.7, "mean_absolute_difference_in_changes_between_members_as_percent_of_their_mean_size": 11.7}, "RPBE against r²SCAN": {"on_each_member's_sign": {"agree": 1, "disagree": 1}, "on_each_pair's_order": {"agree": 1, "disagree": 0}, "mean_difference": -0.107, "mean_absolute_difference_as_percent_of_the_mean_size": 14.2, "mean_absolute_difference_in_changes_between_members_as_percent_of_their_mean_size": 14.2}}}, {"quantity": "the transverse magnetoresistance at 295 K, in 10 T and for a path of 10 nm, in %", "methods_and_checks": ["Plane-wave PAW DFT, on perfect crystals at zero pressure, some of which may really be disordered, or stable only at another pressure or temperature. The main method is r²SCAN. Every method takes the main one's 0 K lattice. The transport is semiclassical, and the scattering isn't calculated: all states are assumed to have equal paths. It's a mean over three axes at right angles, and has no lab check."], "members": [{"member": "MgHg2 (I4/mmm)", "r²SCAN": 1.8, "PBEsol": 1.9, "LAK": 1.9, "HSE06": 1.9, "r²SCAN with spin–orbit coupling": 1.4}, {"member": "MgHg (Pm-3m)", "r²SCAN": 1.5, "PBEsol": 1.7, "LAK": 1.5, "HSE06": 1.5, "r²SCAN with spin–orbit coupling": 1.3}, {"member": "Mg5Hg3 (P6_3/mcm)", "note": "In HSE06 the program warned of a possible lower state, with a gap or unpaired spins, though true metals can get that warning too. None was searched for.", "r²SCAN": 6.1, "PBEsol": 7.0, "LAK": 6.2, "HSE06": 6.5, "r²SCAN with spin–orbit coupling": 5.2}, {"member": "Mg2Hg (Pnma)", "r²SCAN": 4.8, "PBEsol": 5.1, "LAK": 4.8, "HSE06": 5.0, "r²SCAN with spin–orbit coupling": 4.7}, {"member": "Mg3Hg (P6_3/mmc)", "r²SCAN": 1.7, "PBEsol": 2.0, "LAK": 1.7, "HSE06": 1.8, "r²SCAN with spin–orbit coupling": 2.1}, {"member": "Mg3Hg (R32)", "note": "In HSE06 the program warned of a possible lower state, with a gap or unpaired spins, though true metals can get that warning too. None was searched for.", "r²SCAN": 9.2, "PBEsol": 10.0, "LAK": 9.1, "HSE06": 9.6, "r²SCAN with spin–orbit coupling": 8.6}], "agreement": {"margin": 0.01, "all methods": {"on_each_member's_sign": {"agree": 6, "disagree": 0}, "on_each_pair's_order": {"agree": 14, "disagree": 1}}, "PBEsol against r²SCAN": {"on_each_member's_sign": {"agree": 6, "disagree": 0}, "on_each_pair's_order": {"agree": 14, "disagree": 1}, "mean_difference": 0.433, "mean_absolute_difference_as_percent_of_the_mean_size": 10.4, "mean_absolute_difference_in_changes_between_members_as_percent_of_their_mean_size": 10.6}, "LAK against r²SCAN": {"on_each_member's_sign": {"agree": 6, "disagree": 0}, "on_each_pair's_order": {"agree": 15, "disagree": 0}, "mean_difference": 0.0167, "mean_absolute_difference_as_percent_of_the_mean_size": 1.2, "mean_absolute_difference_in_changes_between_members_as_percent_of_their_mean_size": 2.4}, "HSE06 against r²SCAN": {"on_each_member's_sign": {"agree": 6, "disagree": 0}, "on_each_pair's_order": {"agree": 15, "disagree": 0}, "mean_difference": 0.2, "mean_absolute_difference_as_percent_of_the_mean_size": 4.8, "mean_absolute_difference_in_changes_between_members_as_percent_of_their_mean_size": 5.5}, "r²SCAN with spin–orbit coupling against r²SCAN": {"on_each_member's_sign": {"agree": 6, "disagree": 0}, "on_each_pair's_order": {"agree": 14, "disagree": 1}, "mean_difference": -0.3, "mean_absolute_difference_as_percent_of_the_mean_size": 10.4, "mean_absolute_difference_in_changes_between_members_as_percent_of_their_mean_size": 15.0}}}]}